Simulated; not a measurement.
{"formula": "BiAsN", "space_group": "C2/m", "property": "band gap", "method": {"name": "HSE06, without phonons or spin–orbit coupling, but for the values that name the coupling", "program": "dft", "known_error": "In our tests on 27 semiconductors to which it gave under 1 eV, HSE06 missed the measured gap by 0.2 eV on average."}, "notes": ["HSE06's band edges were sought on its k-mesh, at points where the ground state's bands lie at or near their edges, and where its own levels pointed to a narrower gap. So a place that symmetry doesn't fix is usually taken from those bands, and is only rough.", "The change that spin–orbit coupling makes to the gap is from HSE06 made self-consistent with it.", "The gap with the coupling is the one to compare with measurement.", "In our tests on 16 gaps under 4 eV, HSE06 with the coupling was 0.2 eV narrower than measured on average, and it can be 1 eV narrower in an ionic crystal.", "Coordinates of k are in the reciprocal axes of the conventional cell.", "The remaining notes are on the crystal's structure and ground state.", "The ground state's two gaps alone don't show whether spin–orbit coupling has inverted the bands."], "caution": "Some of these results are doubtful; see the notes after them.", "structure": {"cell": {"a": 5.995, "b": 6.018, "c": 9.43, "beta": 96.55}, "sites": [["Bi", "4i", 0.2275, 0, 0.3691], ["As", "4i", 0.2785, 0, 0.6608], ["N", "4i", 0.0903, 0, 0.0177]], "relaxed_in": "r²SCAN+rVV10", "starting_structure": "a calculated one from the Alexandria database"}, "values": {"band_gap_eV": 0.32, "gap_type": "indirect", "valence_top_at": "near k = (0.4, 0.39, 0.2)", "conduction_bottom_at": "near k = (0.51, 0.44, 0.22)", "least_direct_gap_eV": 0.36, "least_direct_gap_at": "near k = (0.4, 0.4, 0.23)", "band_gap_with_spin_orbit_eV": 0.16, "least_direct_gap_with_spin_orbit_eV": 0.35}, "ground_state": {"method": "r²SCAN+rVV10", "program": "dft", "energy_above_hull_meV_per_atom": 137, "band_gap_eV": 0.21, "band_gap_with_spin_orbit_eV": 0.14, "magnetic_order": "none"}, "notes_on_the_results": {"notes": ["At their nearest, the two edges' k-points lie 0.13 Å⁻¹ apart.", "In so narrow a gap the coupling may have inverted the bands, which this calculation doesn't check.", "The remaining notes are on the crystal's structure and ground state.", "Started from a learned potential's guess instead, DFT relaxes the crystal into another form, with space group C2/m and 27.15 Å³ per atom, which is 12 meV per atom lower, and which the energy above the hull doesn't count."]}, "run_times": {"this_property": ["HSE06 single point with band energies, 10 runs (6 atoms): from 16 s (72 k-points, bands at 15 k-points) to 30 s (120 k-points, bands at 15 k-points) on 16 vCPUs, summing to 3.2 min.", "HSE06+SOC single point with band energies, 4 runs (6 atoms, 72 k-points): from 92 s (bands at 4 k-points) to 2.0 min (bands at 15 k-points) on 16 vCPUs (AMD EPYC), summing to 7.2 min.", "Together these used 2.8 vCPU-hours."]}}